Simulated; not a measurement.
{"material": "amorphous SiO₂/largely crystalline HfO₂ with an oxide layer of 75% Ce and 25% Ta", "family": "dipole layers between amorphous silica and largely crystalline hafnia", "design": {"dopant": "Ce", "codopant": "Ta", "share": 25}, "added_cations_1e14_per_cm2": {"Ce": 5.44, "Ta": 1.81}, "method": "Learned potentials made this structure. NEP89 quenched the two films, and PET-MAD relaxed them, and then, with every mass set to 25 u, melted the middle of the stack at 5000 K, held it at 3200 K for 4.5 ps, cooled it to 1400 K in 9 ps and then to 100 K, and relaxed it. r²SCAN at 500 eV (PAW, Γ point, dipole correction) then relaxed it for up to 12 steps, towards 0.12 eV/Å. Atoms tagged 0 stayed where the potentials put them, and those tagged 2 moved as one body. The undoped stacks' and crystalline oxides' values were calculated beforehand in the DFT code, with the same PAW files. A threshold shift is the vacuum step of a blank, which is the same stack with a layer of HfO₂, less this stack's.", "check_against_measurements": "This method missed its check: for six elements, differences between mean shifts were 0.32 V off, where 0.25 was allowed and predicting no change gives 0.44. That supports a large change's direction, and not its size. The other quantities are unchecked. No measured shift was compared for Ce.", "limits": "There is no silicon channel, gate metal or fixed charge, and the layer was put at the interface by hand. The potentials have no explicit long-range electrostatics. PET-MAD's energies favour large dipoles more than r²SCAN's do, so it probably exaggerates differences between layers. The slab's free faces can set its gap. The melt's height is fixed by an assumed volume for each oxide, which the added thickness mostly repeats.", "note": "This is one small glass. Its step scatters from glass to glass by 0.6 to 1.2 V, depending on the layer, so only the mean of many is a prediction. A state's shares are as the DFT code divides it among the atoms, and another division would give other shares.", "zero_of_the_shifts": "The blank only adds HfO₂ to HfO₂, which should shift nothing, yet its vacuum step lies 0.26 ± 0.05 V from that of the stack with no layer, for an unknown cause. So the zero of these shifts is unsure by about that much, and those from the blank were mostly more negative than the measured ones.", "threshold_shift_of_all_cells_V": {"mean": -0.373, "standard_error": 0.055, "cells": 120, "mean_from_the_stack_with_no_layer": -0.098}, "r2SCAN": {"vacuum_step_hafnia_less_silica_eV": -1.025, "slab_gap_eV": 1.178, "highest_filled_state_shares": {"O": 0.94, "Si": 0.02, "Hf": 0.02, "Ce": 0.02, "Ta": 0.0}, "lowest_empty_state_shares": {"O": 0.03, "Si": 0.0, "Hf": 0.0, "Ce": 0.96, "Ta": 0.0}, "threshold_shift_V": 0.251, "largest_force_left_eV_per_angstrom": 0.112, "dopants": {"Ce": {"effective_coordination_number": 4.4, "oxygen_bond_angstrom": 2.187, "share_of_its_oxygens_on_Si": 0.54, "share_of_its_oxygens_on_Hf": 0.42}, "Ta": {"effective_coordination_number": 5.36, "oxygen_bond_angstrom": 1.965, "share_of_its_oxygens_on_Si": 0.0, "share_of_its_oxygens_on_Hf": 0.56}}, "Si_O_Si_bridges": 40, "oxygens_on_one_Si": 16, "O_O_bonds": 0}, "structure_from_the_learned_potentials": {"cell_angstrom": [10.5, 10.5, 30.0], "elements": "O O O O O O Si O O O O Si O Si O O O O O O Si Si O O O Si O O Si Si O O Si O O O Si Si O O O Si O Si O Si O O O O O Si Si Si O O Si Si O Si O Si O Si O O O Si O O O Si O O O Hf O O O Hf Hf Hf O O O Hf Hf O O O O O O O O O O O Hf O O Hf O Hf O Hf O O Hf Hf O O Hf O O Hf Hf Hf O O O O O Hf Hf Hf O O O O O O Hf O O O Hf Hf O O Hf Hf O O O O O Ce O O O O O Ce O O Ta O Ta Ce O Ce O O Ce O Ce O O", "tags": "1000110101101101010001000110101111010011010010111001100011011011001000101211222212112122121222211111122121122121211221122221211112122112111222121111111111111111111111111", "positions_angstrom": [[10.062, 7.046, 18.544], [0.661, 9.747, 8.345], [6.392, 0.08, 6.08], [7.056, 6.276, 7.97], [6.046, 2.336, 11.287], [6.766, 4.271, 9.9], [3.548, 4.322, 8.592], [2.928, 7.133, 11.793], [1.014, 5.761, 5.722], [1.132, 9.832, 10.817], [6.829, 1.797, 13.673], [2.032, 4.522, 6.021], [0.747, 6.675, 10.511], [7.578, 8.979, 9.8], [0.21, 8.219, 6.227], [8.437, 2.252, 9.666], [8.786, 9.761, 7.07], [3.253, 5.512, 9.722], [6.623, 9.384, 8.494], [3.448, 2.837, 9.239], [7.683, 5.137, 8.901], [3.563, 0.413, 13.615], [4.848, 4.446, 7.622], [6.923, 8.059, 6.145], [3.56, 4.6, 5.369], [9.927, 6.803, 9.563], [6.298, 8.579, 13.485], [0.083, 6.417, 8.133], [1.886, 9.605, 9.416], [8.781, 2.547, 8.094], [6.704, 8.057, 10.81], [5.394, 3.992, 13.475], [2.658, 8.256, 12.965], [4.135, 1.747, 12.898], [0.452, 0.403, 5.967], [7.091, 6.23, 12.708], [10.4, 6.648, 6.523], [6.131, 1.59, 6.647], [9.08, 8.219, 9.527], [7.067, 4.302, 16.852], [1.228, 3.154, 5.572], [10.0, 6.587, 16.957], [7.602, 1.926, 7.207], [0.953, 1.858, 6.533], [1.024, 8.292, 13.468], [5.069, 4.354, 6.016], [8.789, 5.741, 9.942], [2.576, 8.117, 9.337], [2.914, 3.936, 15.483], [2.431, 1.623, 7.142], [10.278, 2.245, 7.587], [8.372, 2.298, 13.433], [7.41, 3.0, 10.724], [3.51, 1.493, 8.335], [5.62, 2.829, 5.695], [5.017, 1.381, 7.801], [5.575, 2.48, 12.861], [7.159, 7.825, 12.387], [8.871, 6.285, 6.037], [2.384, 6.801, 10.281], [9.44, 1.091, 13.286], [7.275, 6.494, 6.378], [8.722, 8.345, 12.475], [0.465, 6.896, 14.313], [2.263, 4.556, 7.633], [8.531, 4.134, 7.962], [8.103, 10.301, 10.553], [10.399, 9.663, 6.899], [6.222, 5.468, 5.623], [3.064, 0.186, 9.144], [3.541, 7.756, 14.225], [7.186, 9.444, 6.959], [7.657, 6.504, 20.919], [4.08, 10.238, 24.619], [2.42, 1.554, 18.811], [9.152, 8.119, 20.345], [9.317, 2.592, 22.617], [7.576, 7.798, 24.573], [7.582, 10.241, 24.621], [5.828, 3.839, 24.201], [5.694, 2.465, 20.569], [7.579, 1.181, 23.096], [1.533, 10.114, 17.43], [7.613, 1.823, 20.91], [4.078, 2.545, 24.568], [0.694, 0.082, 19.258], [4.083, 6.426, 23.095], [9.33, 0.062, 22.807], [4.062, 3.933, 20.563], [4.077, 4.989, 24.627], [9.413, 9.684, 18.846], [2.323, 2.585, 22.616], [0.583, 4.985, 24.631], [9.324, 7.839, 22.616], [5.832, 0.062, 22.804], [5.632, 6.337, 18.875], [9.046, 4.447, 19.269], [6.863, 9.167, 16.425], [2.363, 2.69, 20.486], [6.421, 3.765, 19.185], [0.654, 3.894, 20.719], [5.832, 9.09, 24.193], [5.825, 2.589, 22.613], [3.934, 5.408, 19.218], [7.578, 4.99, 24.631], [9.43, 2.76, 20.475], [4.667, 10.406, 14.626], [0.573, 2.543, 24.572], [9.326, 3.84, 24.206], [6.086, 7.873, 20.391], [5.831, 5.31, 22.811], [0.465, 9.107, 20.672], [7.579, 6.429, 23.101], [4.072, 6.894, 20.898], [5.515, 1.384, 18.846], [2.333, 9.087, 24.194], [0.583, 6.423, 23.099], [5.276, 8.636, 15.256], [5.358, 9.345, 19.23], [2.339, 7.834, 22.609], [7.572, 2.547, 24.574], [4.086, 7.796, 24.567], [9.331, 5.313, 22.819], [2.149, 7.899, 20.549], [4.079, 1.176, 23.094], [0.56, 5.313, 19.242], [0.5, 6.588, 20.934], [7.611, 7.749, 18.817], [0.629, 1.38, 20.947], [0.588, 7.794, 24.565], [1.669, 5.862, 14.107], [2.331, 5.307, 22.809], [9.33, 9.092, 24.199], [0.292, 7.55, 15.878], [4.36, 4.216, 17.588], [0.581, 10.234, 24.624], [7.501, 5.676, 18.464], [3.864, 10.384, 18.245], [2.132, 0.721, 14.324], [2.328, 0.059, 22.805], [0.578, 1.175, 23.098], [2.329, 3.839, 24.201], [9.429, 0.644, 16.211], [5.832, 7.838, 22.609], [3.184, 9.717, 12.535], [4.003, 1.416, 21.036], [0.174, 5.102, 17.134], [7.383, 9.997, 18.146], [7.284, 1.729, 17.013], [8.323, 3.233, 12.062], [9.866, 1.806, 18.787], [4.176, 1.795, 16.824], [2.152, 4.036, 18.692], [7.528, 5.446, 14.583], [8.412, 6.392, 16.665], [4.072, 9.094, 16.856], [2.67, 2.984, 17.034], [9.528, 6.225, 14.103], [5.856, 2.86, 17.515], [9.774, 9.99, 11.821], [5.522, 6.375, 15.223], [0.699, 10.376, 15.59], [1.02, 2.257, 16.462], [7.57, 9.225, 20.818], [3.806, 5.448, 14.251], [2.284, 6.558, 19.013], [9.34, 2.715, 16.776], [8.728, 3.32, 14.659], [2.661, 9.575, 19.652]]}, "structure_after_r2SCAN": {"cell_angstrom": [10.5, 10.5, 30.0], "elements": "O O O O O O Si O O O O Si O Si O O O O O O Si Si O O O Si O O Si Si O O Si O O O Si Si O O O Si O Si O Si O O O O O Si Si Si O O Si Si O Si O Si O Si O O O Si O O O Si O O O Hf O O O Hf Hf Hf O O O Hf Hf O O O O O O O O O O O Hf O O Hf O Hf O Hf O O Hf Hf O O Hf O O Hf Hf Hf O O O O O Hf Hf Hf O O O O O O Hf O O O Hf Hf O O Hf Hf O O O O O Ce O O O O O Ce O O Ta O Ta Ce O Ce O O Ce O Ce O O", "tags": "1000110101101101010001000110101111010011010010111001100011011011001000101211222212112122121222211111122121122121211221122221211112122112111222121111111111111111111111111", "positions_angstrom": [[10.172, 6.402, 18.572], [0.661, 9.747, 8.345], [6.392, 0.08, 6.08], [7.056, 6.276, 7.97], [6.077, 2.214, 11.216], [6.794, 4.231, 9.902], [3.548, 4.322, 8.592], [2.939, 6.937, 11.776], [1.014, 5.761, 5.722], [1.179, 9.815, 10.825], [6.934, 1.492, 13.559], [2.032, 4.522, 6.021], [0.738, 6.692, 10.505], [7.526, 8.894, 9.802], [0.21, 8.219, 6.227], [8.464, 2.203, 9.659], [8.786, 9.761, 7.07], [3.258, 5.505, 9.698], [6.623, 9.384, 8.494], [3.448, 2.837, 9.239], [7.683, 5.137, 8.901], [3.734, 0.079, 13.633], [4.848, 4.446, 7.622], [6.923, 8.059, 6.145], [3.56, 4.6, 5.369], [9.918, 6.804, 9.554], [6.465, 8.161, 13.448], [0.083, 6.417, 8.133], [1.9, 9.594, 9.407], [8.781, 2.547, 8.094], [6.732, 7.822, 10.734], [5.467, 3.664, 13.493], [2.761, 7.946, 13.029], [4.259, 1.396, 12.855], [0.452, 0.403, 5.967], [7.194, 5.868, 12.592], [10.4, 6.648, 6.523], [6.131, 1.59, 6.647], [9.07, 8.225, 9.481], [7.164, 3.766, 16.851], [1.228, 3.154, 5.572], [10.166, 5.979, 16.976], [7.602, 1.926, 7.207], [0.953, 1.858, 6.533], [1.157, 7.968, 13.608], [5.069, 4.354, 6.016], [8.787, 5.741, 9.942], [2.583, 8.103, 9.345], [3.0, 3.552, 15.54], [2.431, 1.623, 7.142], [10.278, 2.245, 7.587], [8.452, 2.08, 13.354], [7.428, 2.942, 10.705], [3.51, 1.493, 8.335], [5.62, 2.829, 5.695], [5.017, 1.381, 7.801], [5.658, 2.188, 12.801], [7.27, 7.464, 12.268], [8.871, 6.285, 6.037], [2.378, 6.77, 10.259], [9.546, 0.932, 13.103], [7.275, 6.494, 6.378], [8.826, 7.997, 12.299], [0.593, 6.509, 14.323], [2.263, 4.556, 7.633], [8.531, 4.134, 7.962], [7.98, 10.171, 10.67], [10.399, 9.663, 6.899], [6.222, 5.468, 5.623], [3.064, 0.186, 9.144], [3.678, 7.4, 14.245], [7.186, 9.444, 6.959], [7.826, 5.877, 20.872], [4.237, 9.599, 24.613], [2.605, 0.966, 18.796], [9.299, 7.501, 20.351], [9.473, 1.952, 22.612], [7.733, 7.158, 24.568], [7.739, 9.601, 24.616], [5.984, 3.2, 24.196], [5.848, 1.854, 20.564], [7.736, 0.541, 23.091], [1.663, 9.516, 17.438], [7.767, 1.198, 20.883], [4.235, 1.906, 24.563], [0.835, -0.541, 19.254], [4.239, 5.786, 23.09], [9.486, -0.578, 22.802], [4.213, 3.312, 20.588], [4.234, 4.349, 24.621], [9.578, 9.051, 18.795], [2.479, 1.946, 22.61], [0.74, 4.346, 24.626], [9.481, 7.2, 22.61], [5.988, -0.577, 22.798], [5.786, 5.74, 18.908], [9.204, 3.788, 19.229], [7.114, 8.647, 16.349], [2.521, 2.067, 20.494], [6.569, 3.186, 19.201], [0.796, 3.266, 20.726], [5.989, 8.451, 24.188], [5.982, 1.949, 22.608], [4.089, 4.813, 19.271], [7.734, 4.35, 24.625], [9.584, 2.113, 20.455], [4.895, 10.034, 14.562], [0.73, 1.904, 24.566], [9.483, 3.2, 24.2], [6.229, 7.278, 20.396], [5.988, 4.67, 22.806], [0.606, 8.488, 20.668], [7.736, 5.789, 23.096], [4.222, 6.28, 20.902], [5.639, 0.817, 18.818], [2.49, 8.448, 24.188], [0.74, 5.783, 23.093], [5.471, 8.261, 15.217], [5.514, 8.773, 19.287], [2.495, 7.195, 22.604], [7.729, 1.907, 24.568], [4.243, 7.156, 24.561], [9.488, 4.673, 22.813], [2.292, 7.287, 20.556], [4.236, 0.537, 23.088], [0.708, 4.686, 19.272], [0.663, 5.962, 20.935], [7.734, 7.17, 18.794], [0.785, 0.754, 20.93], [0.745, 7.154, 24.56], [1.785, 5.484, 14.024], [2.488, 4.668, 22.803], [9.487, 8.452, 24.193], [0.471, 6.974, 15.939], [4.513, 3.681, 17.616], [0.738, 9.595, 24.619], [7.656, 5.089, 18.495], [4.042, 9.859, 18.348], [2.364, 0.395, 14.44], [2.484, -0.58, 22.8], [0.735, 0.536, 23.093], [2.486, 3.199, 24.196], [9.601, 0.219, 15.993], [5.989, 7.198, 22.604], [3.258, 9.404, 12.58], [4.164, 0.779, 21.016], [0.358, 4.505, 17.131], [7.546, 9.411, 18.143], [7.479, 1.186, 17.071], [8.321, 3.134, 12.075], [10.009, 1.17, 18.754], [4.35, 1.336, 16.761], [2.313, 3.439, 18.728], [7.661, 5.116, 14.497], [8.593, 5.777, 16.647], [4.325, 8.719, 16.84], [2.834, 2.48, 17.038], [9.627, 5.96, 14.011], [6.016, 2.322, 17.5], [9.768, 9.768, 11.746], [5.682, 6.001, 15.202], [0.929, 9.891, 15.598], [1.176, 1.725, 16.52], [7.74, 8.612, 20.83], [3.907, 5.06, 14.32], [2.431, 5.952, 19.019], [9.483, 2.202, 16.751], [8.806, 2.998, 14.656], [2.8, 8.96, 19.659]]}, "run_times": ["melt and quench of 2 cells with the learned potential PET-MAD, 64 runs (169 atoms): 2,068 to 5,326 s each on 4 vCPUs (AMD EPYC, Intel Xeon).", "r²SCAN relaxation, 127 runs (169 atoms): 461 to 5,617 s each on 16 vCPUs (AMD EPYC, Intel Xeon).", "HSE06 single point, 4 runs (169 atoms): 771 to 1,297 s each on 16 vCPUs (AMD EPYC, Intel Xeon)."]}